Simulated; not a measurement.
{"material": "amorphous SiO₂/largely crystalline HfO₂ with an oxide layer of 75% Zr and 25% Ti", "family": "dipole layers between amorphous silica and largely crystalline hafnia", "design": {"dopant": "Zr", "codopant": "Ti", "share": 25}, "added_cations_1e14_per_cm2": {"Ti": 1.81, "Zr": 5.44}, "method": "Learned potentials made this structure. NEP89 quenched the two films, and PET-MAD relaxed them, and then, with every mass set to 25 u, melted the middle of the stack at 5000 K, held it at 3200 K for 4.5 ps, cooled it to 1400 K in 9 ps and then to 100 K, and relaxed it. r²SCAN at 500 eV (PAW, Γ point, dipole correction) then relaxed it for up to 12 steps, towards 0.12 eV/Å. Atoms tagged 0 stayed where the potentials put them, and those tagged 2 moved as one body. The undoped stacks' and crystalline oxides' values were calculated beforehand in the DFT code, with the same PAW files. A threshold shift is the vacuum step of a blank, which is the same stack with a layer of HfO₂, less this stack's.", "check_against_measurements": "This method missed its check: for six elements, differences between mean shifts were 0.32 V off, where 0.25 was allowed and predicting no change gives 0.44. That supports a large change's direction, and not its size. The other quantities are unchecked. Measured with Ti alone, in other stacks: about +0.25 V for 1 nm of its oxide (Maeng et al., Applied Physics Letters 96, 082905, 2010). No measured shift was compared for Zr.", "limits": "There is no silicon channel, gate metal or fixed charge, and the layer was put at the interface by hand. The potentials have no explicit long-range electrostatics. PET-MAD's energies favour large dipoles more than r²SCAN's do, so it probably exaggerates differences between layers. The slab's free faces can set its gap. The melt's height is fixed by an assumed volume for each oxide, which the added thickness mostly repeats.", "note": "This is one small glass. Its step scatters from glass to glass by 0.6 to 1.2 V, depending on the layer, so only the mean of many is a prediction. A state's shares are as the DFT code divides it among the atoms, and another division would give other shares.", "zero_of_the_shifts": "The blank only adds HfO₂ to HfO₂, which should shift nothing, yet its vacuum step lies 0.26 ± 0.05 V from that of the stack with no layer, for an unknown cause. So the zero of these shifts is unsure by about that much, and those from the blank were mostly more negative than the measured ones. This layer's mean shift is negative from the blank and positive from the stack with no layer, so the calculation doesn't show which way it moves a threshold.", "threshold_shift_of_all_cells_V": {"mean": -0.047, "standard_error": 0.061, "cells": 127, "mean_from_the_stack_with_no_layer": 0.218}, "r2SCAN": {"vacuum_step_hafnia_less_silica_eV": -1.979, "slab_gap_eV": 3.762, "highest_filled_state_shares": {"O": 0.96, "Si": 0.04, "Hf": 0.0, "Ti": 0.0, "Zr": 0.0}, "lowest_empty_state_shares": {"O": 0.2, "Si": 0.01, "Hf": 0.02, "Ti": 0.74, "Zr": 0.04}, "threshold_shift_V": 0.584, "largest_force_left_eV_per_angstrom": 0.074, "dopants": {"Ti": {"effective_coordination_number": 4.35, "oxygen_bond_angstrom": 1.87, "share_of_its_oxygens_on_Si": 0.22, "share_of_its_oxygens_on_Hf": 0.44}, "Zr": {"effective_coordination_number": 5.12, "oxygen_bond_angstrom": 2.074, "share_of_its_oxygens_on_Si": 0.26, "share_of_its_oxygens_on_Hf": 0.52}}, "Si_O_Si_bridges": 44, "oxygens_on_one_Si": 8, "O_O_bonds": 0}, "structure_from_the_learned_potentials": {"cell_angstrom": [10.5, 10.5, 29.0], "elements": "O O Si O Si O O O O O Si Si O O O O O O O Si O O Si O O O O O Si O O O O Si O Si O Si O O Si O O O Si O O O Si O Si Si Si Si Si O O O O O O O O O Si Si Si Si O Si O Si O O O Hf O O O O O O O Hf Hf O O O O O Hf Hf O O O O O O Hf Hf O O Hf O Hf O O Hf Hf O Hf Hf O O Hf O Hf O O Hf O O O O O O Hf O Hf O O Hf O O O Hf O Hf Hf O O Hf Hf O Ti Zr Zr O Ti O O Zr O O O O O O O O O Zr O O Zr O O Zr", "tags": "111011001000011111000100110010101011101010011011010000000011000001111111212212121112222111212211112111111221122112221222212122221122111211222112111111111111111111111111", "positions_angstrom": [[2.189, 3.44, 11.572], [0.119, 4.13, 9.704], [1.928, 0.588, 9.433], [2.556, 7.418, 8.629], [10.128, 1.26, 11.292], [7.057, 2.105, 12.97], [2.048, 0.667, 7.802], [3.734, 3.728, 5.868], [1.772, 9.524, 9.725], [0.396, 8.59, 7.584], [4.088, 7.032, 8.278], [5.14, 9.681, 6.749], [4.251, 5.845, 7.191], [9.533, 10.278, 11.596], [4.738, 9.448, 14.479], [7.996, 4.443, 12.325], [0.301, 7.504, 10.023], [0.807, 5.626, 11.79], [7.866, 5.01, 7.479], [4.957, 4.532, 6.552], [5.914, 10.472, 7.951], [8.231, 0.013, 9.171], [1.022, 4.642, 8.442], [4.654, 8.32, 7.488], [6.469, 1.52, 10.348], [6.454, 8.787, 10.093], [7.579, 8.41, 7.78], [7.849, 2.363, 8.218], [7.735, 3.457, 13.546], [9.134, 9.117, 5.707], [1.84, 3.376, 15.07], [1.551, 3.405, 7.53], [7.096, 4.335, 9.84], [1.189, 8.236, 8.932], [5.325, 0.286, 12.308], [10.21, 6.747, 11.311], [4.796, 8.245, 12.027], [7.139, 3.821, 8.298], [3.927, 0.754, 16.381], [9.204, 5.132, 5.336], [1.374, 4.53, 10.758], [6.347, 9.361, 5.674], [3.873, 10.435, 6.076], [2.25, 5.064, 9.471], [5.456, 9.355, 13.032], [7.524, 7.031, 5.593], [6.531, 6.41, 11.478], [0.606, 1.301, 10.002], [2.306, 0.413, 6.218], [3.1, 1.231, 10.382], [7.704, 5.474, 5.93], [7.001, 9.549, 8.774], [0.225, 5.644, 5.724], [2.143, 3.384, 5.988], [7.676, 8.526, 6.154], [5.615, 3.677, 7.769], [6.231, 4.824, 5.524], [2.024, 1.841, 5.485], [4.821, 6.78, 9.674], [8.895, 2.139, 10.716], [0.423, 7.21, 5.268], [0.58, 5.734, 7.317], [1.295, 9.807, 5.552], [1.266, 4.502, 5.159], [0.193, 8.676, 5.992], [5.64, 7.571, 10.814], [7.604, 5.295, 11.031], [7.903, 1.531, 9.612], [8.909, 6.108, 10.614], [5.941, 1.692, 11.856], [4.74, 2.774, 11.762], [3.218, 2.203, 11.702], [9.091, 6.749, 22.006], [0.188, 2.78, 19.643], [7.341, 9.502, 23.78], [5.594, 8.213, 23.4], [3.73, 0.085, 20.174], [2.096, 4.23, 21.817], [4.047, 8.51, 16.833], [3.845, 1.819, 23.839], [9.104, 7.706, 18.138], [2.994, 1.544, 13.177], [1.815, 7.828, 17.906], [9.098, 2.971, 23.404], [0.343, 0.386, 22.306], [5.599, 4.221, 21.82], [0.347, 1.82, 23.833], [5.317, 2.563, 18.009], [0.369, 0.093, 20.12], [7.347, 5.274, 20.193], [9.092, 8.214, 23.399], [9.085, 9.256, 19.676], [3.839, 9.504, 23.774], [7.343, 7.062, 23.827], [3.817, 2.773, 20.041], [2.08, 5.29, 18.041], [3.796, 5.343, 20.048], [7.444, 8.039, 20.032], [7.343, 5.63, 22.3], [7.192, 1.195, 18.054], [7.296, 0.056, 20.074], [1.967, 7.301, 15.239], [5.674, 9.072, 19.772], [9.077, 0.297, 18.211], [2.022, 9.138, 19.718], [3.84, 7.064, 23.826], [3.843, 4.259, 23.772], [2.133, 3.978, 19.654], [0.427, 1.337, 18.246], [0.339, 9.505, 23.771], [3.842, 5.633, 22.3], [7.445, 6.498, 18.496], [5.606, 5.154, 18.283], [7.347, 1.817, 23.841], [3.844, 0.386, 22.312], [0.345, 4.26, 23.768], [4.008, 6.638, 18.21], [5.597, 9.472, 21.822], [2.094, 6.752, 22.002], [5.598, 2.968, 23.407], [2.096, 1.5, 22.018], [0.083, 5.561, 16.365], [5.593, 6.746, 22.01], [0.318, 8.026, 19.945], [2.091, 9.476, 21.816], [9.096, 4.225, 21.817], [2.096, 2.971, 23.402], [5.596, 1.496, 22.025], [3.765, 1.284, 18.522], [0.204, 1.806, 12.681], [9.094, 1.5, 22.02], [7.345, 0.383, 22.313], [0.439, 5.324, 20.149], [1.99, 10.396, 18.069], [9.146, 5.021, 18.319], [2.092, 8.216, 23.396], [4.026, 5.541, 16.353], [5.55, 3.819, 19.761], [0.342, 5.635, 22.295], [7.348, 4.258, 23.775], [9.087, 9.475, 21.82], [8.984, 3.818, 19.865], [0.263, 6.51, 18.455], [0.344, 7.064, 23.822], [3.082, 1.973, 14.945], [2.282, 9.004, 16.196], [2.016, 5.339, 15.842], [4.532, 2.994, 15.228], [5.229, 9.985, 16.209], [3.786, 8.057, 19.737], [6.934, 4.212, 14.72], [5.714, 4.125, 16.375], [5.809, 7.64, 18.239], [9.862, 7.598, 12.622], [7.018, 9.001, 13.248], [9.136, 3.23, 14.38], [7.353, 2.697, 19.686], [6.829, 0.271, 16.251], [9.557, 10.412, 14.608], [2.184, 2.504, 18.14], [5.469, 10.426, 18.268], [8.949, 9.274, 13.133], [10.177, 2.378, 16.679], [7.416, 5.705, 16.593], [8.857, 4.305, 16.219], [1.651, 0.502, 15.366], [7.557, 2.985, 17.03], [0.042, 1.611, 14.7]]}, "structure_after_r2SCAN": {"cell_angstrom": [10.5, 10.5, 29.0], "elements": "O O Si O Si O O O O O Si Si O O O O O O O Si O O Si O O O O O Si O O O O Si O Si O Si O O Si O O O Si O O O Si O Si Si Si Si Si O O O O O O O O O Si Si Si Si O Si O Si O O O Hf O O O O O O O Hf Hf O O O O O Hf Hf O O O O O O Hf Hf O O Hf O Hf O O Hf Hf O Hf Hf O O Hf O Hf O O Hf O O O O O O Hf O Hf O O Hf O O O Hf O Hf Hf O O Hf Hf O Ti Zr Zr O Ti O O Zr O O O O O O O O O Zr O O Zr O O Zr", "tags": "111011001000011111000100110010101011101010011011010000000011000001111111212212121112222111212211112111111221122112221222212122221122111211222112111111111111111111111111", "positions_angstrom": [[2.122, 3.4, 11.594], [0.111, 4.107, 9.691], [1.876, 0.572, 9.416], [2.556, 7.418, 8.629], [10.03, 1.181, 11.287], [6.977, 1.943, 12.895], [2.048, 0.667, 7.802], [3.734, 3.728, 5.868], [1.759, 9.513, 9.74], [0.396, 8.59, 7.584], [4.088, 7.032, 8.278], [5.14, 9.681, 6.749], [4.251, 5.845, 7.191], [9.383, 10.214, 11.564], [4.482, 9.342, 14.368], [7.81, 4.388, 12.367], [0.273, 7.479, 9.999], [0.805, 5.61, 11.787], [7.866, 5.01, 7.479], [4.957, 4.532, 6.552], [5.914, 10.472, 7.951], [8.226, 0.015, 9.161], [1.022, 4.642, 8.442], [4.654, 8.32, 7.488], [6.402, 1.483, 10.294], [6.453, 8.782, 10.096], [7.579, 8.41, 7.78], [7.849, 2.363, 8.218], [7.559, 3.314, 13.506], [9.134, 9.117, 5.707], [1.542, 3.04, 15.037], [1.551, 3.405, 7.53], [7.067, 4.319, 9.842], [1.189, 8.236, 8.932], [5.193, 0.193, 12.214], [10.204, 6.717, 11.296], [4.676, 8.167, 11.932], [7.139, 3.821, 8.298], [3.595, 0.519, 16.348], [9.204, 5.132, 5.336], [1.352, 4.506, 10.754], [6.347, 9.361, 5.674], [3.873, 10.435, 6.076], [2.244, 5.054, 9.485], [5.284, 9.273, 12.962], [7.524, 7.031, 5.593], [6.542, 6.427, 11.473], [0.538, 1.232, 10.018], [2.306, 0.413, 6.218], [3.059, 1.257, 10.303], [7.704, 5.474, 5.93], [7.001, 9.549, 8.774], [0.225, 5.644, 5.724], [2.143, 3.384, 5.988], [7.676, 8.526, 6.154], [5.615, 3.677, 7.769], [6.231, 4.824, 5.524], [2.024, 1.841, 5.485], [4.859, 6.731, 9.635], [8.835, 2.122, 10.723], [0.423, 7.21, 5.268], [0.58, 5.734, 7.317], [1.295, 9.807, 5.552], [1.266, 4.502, 5.159], [0.193, 8.676, 5.992], [5.631, 7.548, 10.778], [7.567, 5.259, 11.046], [7.86, 1.523, 9.601], [8.915, 6.007, 10.656], [5.837, 1.592, 11.79], [4.663, 2.705, 11.778], [3.139, 2.151, 11.666], [8.652, 6.394, 21.958], [-0.255, 2.471, 19.611], [6.902, 9.147, 23.732], [5.155, 7.858, 23.352], [3.299, -0.24, 20.114], [1.657, 3.874, 21.768], [3.651, 8.263, 16.705], [3.406, 1.464, 23.791], [8.678, 7.42, 18.096], [2.845, 1.37, 13.062], [1.393, 7.551, 17.853], [8.658, 2.615, 23.356], [-0.096, 0.03, 22.258], [5.16, 3.866, 21.772], [-0.092, 1.464, 23.785], [4.921, 2.275, 17.975], [-0.046, -0.231, 20.074], [6.916, 4.96, 20.15], [8.653, 7.859, 23.351], [8.657, 8.938, 19.624], [3.4, 9.148, 23.726], [6.904, 6.706, 23.779], [3.402, 2.457, 19.998], [1.671, 4.999, 17.998], [3.376, 5.019, 20.004], [7.008, 7.732, 19.983], [6.904, 5.275, 22.252], [6.786, 0.907, 18.037], [6.865, -0.263, 20.037], [1.589, 6.994, 15.21], [5.232, 8.768, 19.711], [8.663, 0.011, 18.195], [1.591, 8.834, 19.648], [3.401, 6.708, 23.778], [3.404, 3.903, 23.724], [1.706, 3.67, 19.605], [0.01, 1.04, 18.224], [-0.1, 9.149, 23.723], [3.402, 5.277, 22.252], [7.018, 6.212, 18.462], [5.195, 4.863, 18.247], [6.908, 1.462, 23.793], [3.405, 0.03, 22.264], [-0.094, 3.905, 23.72], [3.592, 6.317, 18.167], [5.158, 9.117, 21.774], [1.655, 6.396, 21.954], [5.158, 2.612, 23.359], [1.657, 1.144, 21.97], [-0.296, 5.274, 16.336], [5.154, 6.39, 21.962], [-0.105, 7.709, 19.9], [1.652, 9.12, 21.768], [8.656, 3.869, 21.769], [1.657, 2.616, 23.354], [5.157, 1.141, 21.977], [3.357, 0.994, 18.468], [0.08, 1.698, 12.695], [8.655, 1.145, 21.972], [6.906, 0.027, 22.265], [0.015, 5.007, 20.1], [1.576, 10.112, 17.992], [8.727, 4.761, 18.289], [1.653, 7.86, 23.348], [3.62, 5.244, 16.318], [5.127, 3.507, 19.711], [-0.097, 5.279, 22.246], [6.909, 3.903, 23.727], [8.648, 9.12, 21.772], [8.552, 3.52, 19.811], [-0.15, 6.218, 18.408], [-0.095, 6.709, 23.774], [2.836, 1.681, 14.848], [1.874, 8.723, 16.122], [1.639, 5.039, 15.778], [4.252, 2.735, 15.162], [4.873, 9.736, 16.14], [3.348, 7.743, 19.666], [6.677, 3.928, 14.704], [5.382, 3.862, 16.332], [5.372, 7.346, 18.188], [9.826, 7.564, 12.602], [6.83, 8.91, 13.232], [8.944, 3.098, 14.36], [6.934, 2.385, 19.673], [6.481, -0.003, 16.235], [9.324, 10.251, 14.58], [1.763, 2.209, 18.125], [5.065, 10.142, 18.228], [8.767, 9.169, 13.066], [9.816, 2.106, 16.664], [7.003, 5.438, 16.559], [8.485, 4.043, 16.207], [1.404, 0.23, 15.232], [7.184, 2.718, 17.037], [-0.182, 1.45, 14.684]]}, "run_times": ["melt and quench of 2 cells with the learned potential PET-MAD, 64 runs (168 atoms): 2,771 to 4,837 s each on 4 vCPUs (AMD EPYC, Intel Xeon).", "r²SCAN relaxation, 128 runs (168 atoms): 106 to 725 s each on 16 vCPUs (AMD EPYC, Intel Xeon).", "HSE06 single point, 4 runs (168 atoms): 511 to 561 s each on 16 vCPUs (AMD EPYC)."]}